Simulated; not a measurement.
{"formula": "Fe7O8", "space_group": "P-1", "property": "effective masses", "method": {"name": "r²SCAN+U without spin–orbit coupling or phonons, as the bare bands' conductivity masses, averaged over each edge's carriers at 300 K", "program": "The DFT code and BoltzTraP2 26.3.1"}, "notes": ["A carrier's mass is the harmonic mean over directions.", "The distance to the next band is the least at one k-point, among the states within 0.1 eV of the edge.", "A density-of-states mass is that of one band with both spins which would hold as many carriers.", "The moments are held in their order, which a real crystal may have lost at 300 K. Another order, even of nearly the same energy, can halve or double a heavy mass.", "Values are capped at 50 mₑ. A heavier mass is only rough, and the interpolation's noise can make it far too light.", "These masses can depend strongly on the U, and with the same U two codes differed by a quarter in one of our tests. Real carriers in such a crystal may hop as small polarons, which are left out.", "Coordinates of k are in the reciprocal axes of the conventional cell.", "The remaining notes are on the crystal's structure and ground state.", "In our tests on oxides, the gap in r²SCAN with a U missed measured ones by 0.5 eV on average, and was about as often too wide as too narrow.", "r²SCAN+U can choose the wrong magnetic order, or give one to a crystal that really has none."], "caution": "Some of these results are doubtful; see the notes after them.", "values": {"electron_mass_mₑ": 16, "electron_masses_by_direction_mₑ": {"along b": 5.5, "normal to the bc plane": "over 50", "at 9° from the normal to the ab plane": "over 50"}, "electron_density_of_states_mass_mₑ": 8.9, "effective_density_of_conduction_states_at_300_K_per_cm3": 6.7e+20, "conduction_bottom_at": "zone-boundary point k = (0.5, 0, 0.5)", "distance_to_the_next_conduction_band_of_its_spin_eV": 0.0, "distance_to_the_conduction_bottom_of_the_other_spin_eV": 0.41, "hole_mass_mₑ": 7.7, "hole_masses_by_direction_mₑ": {"at 10° from b": 3.3, "at 10° from [10−1]": 12, "at 29° from the normal to the bc plane": "over 50"}, "hole_density_of_states_mass_mₑ": 5.2, "effective_density_of_valence_states_at_300_K_per_cm3": 2.9e+20, "valence_top_at": "zone-boundary point k = (0, 0.5, 0.5)", "distance_to_the_next_valence_band_of_its_spin_eV": 0.07, "distance_to_the_valence_top_of_the_other_spin_eV": 0.09}, "structure": {"cell": {"a": 6.045, "b": 6.045, "c": 10.505, "alpha": 74.01, "beta": 73.46, "gamma": 60.71}, "sites": [["Fe", "1a", 0, 0, 0], ["Fe", "1b", 0, 0, 0.5], ["Fe", "1c", 0, 0.5, 0], ["Fe", "1d", 0.5, 0, 0], ["Fe", "1e", 0.5, 0.5, 0], ["Fe", "1f", 0.5, 0, 0.5], ["Fe", "1g", 0, 0.5, 0.5], ["Fe", "1h", 0.5, 0.5, 0.5], ["Fe", "2i", 0.2408, 0.2589, 0.2512], ["Fe", "2i", 0.251, 0.7552, 0.7514], ["Fe", "2i", 0.254, 0.752, 0.2505], ["O", "2i", 0.1161, 0.1486, 0.1183], ["O", "2i", 0.1229, 0.6558, 0.6218], ["O", "2i", 0.1305, 0.1276, 0.6073], ["O", "2i", 0.1417, 0.6378, 0.1151], ["O", "2i", 0.3516, 0.8814, 0.3812], ["O", "2i", 0.3666, 0.3745, 0.893], ["O", "2i", 0.3819, 0.3577, 0.3821], ["O", "2i", 0.3988, 0.8351, 0.8742]], "relaxed_in": "r²SCAN+U (U = 2.5 eV on Fe)", "starting_structure": "a calculated one from the Materials Project"}, "ground_state": {"method": "r²SCAN+U", "program": "dft", "energy_above_hull_meV_per_atom": 69, "magnetic_order": "ferrimagnetic"}, "notes_on_the_results": {"notes": ["Electrons, whose edge lies at the zone-boundary point k = (0.5, 0, 0.5): 5.54 mₑ along b, 180 normal to the bc plane and 620 at 9° from the normal to the ab plane, with a harmonic mean of 16.0. Their density-of-states mass, that of one band with both spins which would hold as many carriers as all their valleys do, is 8.94 mₑ. At the edge's own wavevector, the next band of its spin lies 0.11 eV higher. Among the states within 0.1 eV of the edge, that vertical distance falls to zero. The other spin's edge lies about 0.41 eV higher.", "Holes, whose edge lies at the zone-boundary point k = (0, 0.5, 0.5): 3.34 mₑ at 10° from b, 12.5 at 10° from [10−1] and 88 at 29° from the normal to the bc plane, with a harmonic mean of 7.67. Their density-of-states mass, that of one band with both spins which would hold as many carriers as all their valleys do, is 5.17 mₑ. At the edge's own wavevector, the next band of its spin lies 0.20 eV lower. Among the states within 0.1 eV of the edge, that vertical distance falls to about 0.07 eV. The other spin's edge lies about 0.09 eV lower.", "The remaining notes are on the crystal's structure and ground state.", "The lowest calculated mixture of competing phases rests on the fitted energy of Fe, with which that metal's compounds are usually off by 0.1 eV for each of its atoms, and seldom by over 0.3. Alloys and other metal-rich compounds of Fe are left out in r²SCAN+U, and one of them might lower the mixture."], "on_the_method": {"known_error": "We have no test on magnets or on bands as narrow as its electrons' and holes', whose masses depend strongly on the functional and the U, and whose real carriers often hop as small polarons."}}, "run_times": {"this_property": ["r²SCAN+U single point with band energies, 7 runs (30 atoms, 108 k-points, spin-polarised): from 73 s (bands at 99 k-points) to 90 s (bands at 160 k-points) on 16 vCPUs (AMD EPYC), summing to 9.6 min.", "BoltzTraP2, band interpolation and Boltzmann transport (30 atoms, 17 bands, 363 irreducible k-points): 7 s on 4 vCPUs (AMD EPYC).", "Together these used 2.6 vCPU-hours."]}}